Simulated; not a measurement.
{"formula": "Li2EuHfF8", "space_group": "I-4", "property": "magnetic ordering temperature, exchange couplings and magnons", "method": {"name": "r²SCAN+U (U = 5.4 eV on Eu) linear response, with a classical Monte Carlo", "program": "The DFT code and UppASD 6.0.2", "known_error": "In our tests its ordering temperature was within a fifth of the measured one for two antiferromagnetic insulators of Eu, but up to nearly twice it for two ferromagnetic ones and for MnF₂, and 14 to 41% too low for 9 of 12 insulators of 3d elements."}, "notes": ["These values belong to the calculated collinear order, which may well not be the real one, and another order would have others.", "The spins are turned slightly, with all the electrons free to relax, and the energy is mapped on E = −Σ J e·e over pairs of unit vectors, so a positive J favours parallel spins.", "The response is on a k-mesh of 128 points, with 132 empty bands and a smearing of 0.05 eV.", "The values leave out spin–orbit coupling.", "The remaining notes are on the crystal's structure and ground state.", "r²SCAN can make the volume of a compound of divalent Eu 5% too small.", "r²SCAN puts europium's filled 4f states too high, so the real gap may be much wider than r²SCAN's.", "With spin–orbit coupling a gap in r²SCAN is usually too narrow, so it needn't be nearer the real one than the gap without.", "r²SCAN can choose the wrong magnetic order, or give one to a crystal that really has none."], "caution": "Some of these results are doubtful; see the notes after them.", "structure": {"cell": {"a": 5.159, "c": 10.949}, "sites": [["Li", "2a", 0, 0, 0], ["Li", "2c", 0, 0.5, 0.25], ["Eu", "2b", 0, 0, 0.5], ["Hf", "2d", 0, 0.5, 0.75], ["F", "8g", 0.1292, 0.2849, 0.9078], ["F", "8g", 0.1852, 0.7886, 0.3129]], "relaxed_in": "r²SCAN", "starting_structure": "a calculated one, made by putting other elements into a structure from the Materials Project or the Crystallography Open Database and relaxing it with the learned potential PET-OMat"}, "values": {"curie_temperature_K": null}, "ground_state": {"method": "r²SCAN", "program": "dft", "energy_above_hull_meV_per_atom": 2, "magnetic_order": "ferromagnetic", "kind_of_order_is_decided_in_this_method": false}, "notes_on_the_results": {"notes": ["In this calculation it is an insulator. Its spins are Eu 7.00 μB, with what they induce around them.", "No coupling reaches 0.01 meV, so its spins are as good as free, and there are no values.", "In our tests this response put near neighbours' couplings up to about 4 meV too far in favour of the order that it started from. With couplings as weak as these, that can decide whether the order is stable, and raise its temperature and its magnons' energies and speeds.", "The remaining notes are on the crystal's structure and ground state.", "The magnetic order is undecided, since the lowest states are too close to rank with confidence."]}, "run_times": {"this_property": ["r²SCAN+U single point (12 atoms, 128 k-points, spin-polarised, light settings): 29 s on 4 vCPUs (Intel Xeon).", "r²SCAN+U single point with exchange couplings (12 atoms, 128 k-points, spin-polarised): 2.8 min on 16 vCPUs (Intel Xeon).", "Together these used 47 vCPU-minutes."]}}